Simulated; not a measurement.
{"material": "amorphous B₀.₈Ti₀.₂O₁.₃₇N₀.₁₅ on Si", "family": "amorphous insulators on silicon, germanium and other cubic channels", "design": {"channel": "Si", "host": "B", "guest": "Ti", "share": 0.2, "nitrogen": 0.1}, "what": "one periodic stack of amorphous B₀.₈Ti₀.₂O₁.₃₇N₀.₁₅ and Si(001), with two interfaces", "formula": "Ti11B44N10O89Si88", "method": "A stack is periodic, with two abrupt interfaces on Si(001), and has no native oxide, interlayer, hydrogen or fixed charge. The insulator has just enough extra anions to take the electrons of the faces' cut bonds. The insulator was melted and quenched between the faces by the learned potential PET-MAD, with every mass set to 25 u, under restraints that keep the channel whole, its back bonds free of anions, the anions apart and the film unpolarised. Then r²SCAN relaxed it for up to about eight steps at one k-point, with the channel's inner planes held, and lined up the two sides by the potentials at their atoms. The insulator's edges are medians over 6 cells of the glass alone, which PET-MAD quenched and r²SCAN relaxed. They are from PBE0 with 1/ε∞ of exact exchange, in one snapshot of PET-MAD's zero-point and 300 K vibrations. The channel's edges are HSE06's at r²SCAN's lattice, with the valence edge raised as spin–orbit coupling raises r²SCAN's. The code is our DFT code, but for the channel's lattice and spin–orbit shift and the glass's ε∞, which are VASP's.", "check_against_measurements": {"summary": "This method failed its check, against internal photoemission from one group on 12 channels and photoemission from seven groups on silicon. Between channels, a change in the insulator's conduction edge over the channel's valence edge was 0.68 eV off (root mean square), where 0.5 was allowed and predicting no change gives 0.70. A change of insulator was 0.69 eV off for electrons, against 0.64, and 0.87 for holes, against 0.92. Without silica, both were about twice as far off as predicting no change. Against internal photoemission, the conduction edges of insulators other than silica lay 0.5 eV too low on silicon, on average, and 0.5 eV too high on germanium. Barriers for holes were 0.7 eV too high on average, and Al₂O₃'s and HfO₂'s on silicon 0.9 to 2.3 eV too high. Nine of the alloy channels weren't compared, SiGe among them. The channel's gap, which the barrier for electrons subtracts, is unchecked, as are the density, the permittivity and the bonds.", "properties": {}}, "caveats": ["The potential feels no long-range field, and it sets where the ions near the interface end up, and so the interface's dipole. Melting eight pairs again in r²SCAN moved their mean barriers by up to 0.7 eV, and the standard errors leave that out.", "A stack has a gap if r²SCAN gives it over 0.3 eV at its one k-point. The others are averaged in, and the mean is unsound if they are the majority.", "By our own rule, a cell is partly crystallised if its cations' strongest Bragg peak is over half a perfect crystal's. Glassy ones have 0.15 to 0.4 of it, and some lie between.", "The hybrid's gaps of these glasses can miss those of real films by about 2 eV either way. Silica's is 9.9 eV against a measured 8.9 (Afanas'ev and Stesmans, 2000)."], "this_stack": {"electron_barrier_ev": 1.578, "hole_barrier_ev": 4.083, "r2scan_gap_at_one_k_point_ev": 0.736}, "mean_of_all_stacks": {"electron_barrier_ev": 1.487, "hole_barrier_ev": 4.179, "percent_with_a_gap": 60.0}, "partly_crystallised": false, "strongest_bragg_peak_of_the_cations": 0.228, "mean_atom_of_the_channel_faces": {"bonds_to_insulator_anions": 2.0, "bonds_to_insulator_cations": 0.062, "bonds_along_the_face": 0.0, "share_with_under_four_bonds": 0.0}, "largest_force_left_ev_angstrom": 0.151, "quench_ps": 14.4, "structure_from_learned_potential": {"lattice_angstrom": [[10.88, 0.0, 0.0], [0.0, 10.88, 0.0], [0.0, 0.0, 32.754]], "sites_fractional": [["Si", 0.9792, 0.9798, 0.413], ["Si", 0.2728, 0.2759, 0.4132], ["Si", 0.9758, 0.473, 0.4194], ["Si", 0.2778, 0.7823, 0.4144], ["Si", 0.482, 0.9983, 0.4125], ["Si", 0.7662, 0.2653, 0.4151], ["Si", 0.476, 0.4814, 0.4108], ["Si", 0.7758, 0.7741, 0.4157], ["Si", 0.1225, 0.3788, 0.3751], ["Si", 0.3747, 0.134, 0.3711], ["Si", 0.1245, 0.8743, 0.3736], ["Si", 0.3681, 0.6264, 0.3734], ["Si", 0.6249, 0.3737, 0.3734], ["Si", 0.8734, 0.1249, 0.3734], ["Si", 0.6306, 0.8823, 0.3757], ["Si", 0.8789, 0.6246, 0.3765], ["Si", 0.0018, 0.25, 0.3328], ["Si", 0.2483, 0.0022, 0.3321], ["Si", 0.0016, 0.7467, 0.3328], ["Si", 0.2452, 0.5017, 0.3322], ["Si", 0.5035, 0.2518, 0.3307], ["Si", 0.7499, 0.002, 0.3318], ["Si", 0.503, 0.7517, 0.3338], ["Si", 0.751, 0.5029, 0.3333], ["Si", 0.125, 0.125, 0.2906], ["Si", 0.375, 0.375, 0.2906], ["Si", 0.125, 0.625, 0.2906], ["Si", 0.375, 0.875, 0.2906], ["Si", 0.625, 0.125, 0.2906], ["Si", 0.875, 0.375, 0.2906], ["Si", 0.625, 0.625, 0.2906], ["Si", 0.875, 0.875, 0.2906], ["Si", 0.0, 0.0, 0.2491], ["Si", 0.25, 0.25, 0.2491], ["Si", 0.0, 0.5, 0.2491], ["Si", 0.25, 0.75, 0.2491], ["Si", 0.5, 0.0, 0.2491], ["Si", 0.75, 0.25, 0.2491], ["Si", 0.5, 0.5, 0.2491], ["Si", 0.75, 0.75, 0.2491], ["Si", 0.125, 0.375, 0.2076], ["Si", 0.375, 0.125, 0.2076], ["Si", 0.125, 0.875, 0.2076], ["Si", 0.375, 0.625, 0.2076], ["Si", 0.625, 0.375, 0.2076], ["Si", 0.875, 0.125, 0.2076], ["Si", 0.625, 0.875, 0.2076], ["Si", 0.875, 0.625, 0.2076], ["Si", 0.0, 0.25, 0.1661], ["Si", 0.25, 0.0, 0.1661], ["Si", 0.0, 0.75, 0.1661], ["Si", 0.25, 0.5, 0.1661], ["Si", 0.5, 0.25, 0.1661], ["Si", 0.75, 0.0, 0.1661], ["Si", 0.5, 0.75, 0.1661], ["Si", 0.75, 0.5, 0.1661], ["Si", 0.125, 0.125, 0.1246], ["Si", 0.375, 0.375, 0.1246], ["Si", 0.125, 0.625, 0.1246], ["Si", 0.375, 0.875, 0.1246], ["Si", 0.625, 0.125, 0.1246], ["Si", 0.875, 0.375, 0.1246], ["Si", 0.625, 0.625, 0.1246], ["Si", 0.875, 0.875, 0.1246], ["Si", 0.0033, 0.994, 0.0822], ["Si", 0.2477, 0.2526, 0.084], ["Si", 0.0008, 0.4977, 0.0809], ["Si", 0.251, 0.7451, 0.0817], ["Si", 0.5048, 0.9959, 0.0854], ["Si", 0.7536, 0.2468, 0.0805], ["Si", 0.5028, 0.4958, 0.0812], ["Si", 0.757, 0.7423, 0.0846], ["Si", 0.1222, 0.369, 0.0386], ["Si", 0.3806, 0.1243, 0.0479], ["Si", 0.1284, 0.8667, 0.0391], ["Si", 0.3686, 0.6147, 0.039], ["Si", 0.6305, 0.3711, 0.0376], ["Si", 0.8756, 0.1133, 0.039], ["Si", 0.6294, 0.8673, 0.0464], ["Si", 0.8773, 0.6235, 0.0394], ["Si", 0.0304, 0.2091, 0.9992], ["Si", 0.2488, 0.0153, 0.0065], ["Si", 0.9849, 0.7636, 0.9963], ["Si", 0.2743, 0.4588, 0.9966], ["Si", 0.4835, 0.2506, 0.0018], ["Si", 0.7671, 0.9586, 0.0009], ["Si", 0.5192, 0.7297, 0.0064], ["Si", 0.7325, 0.5227, 0.9973], ["N", 0.6101, 0.4728, 0.6966], ["Ti", 0.7146, 0.3935, 0.6546], ["O", 0.9682, 0.5776, 0.5296], ["O", 0.6635, 0.1954, 0.5479], ["B", 0.4707, 0.9362, 0.8056], ["B", 0.8265, 0.4199, 0.8464], ["B", 0.5329, 0.1146, 0.7657], ["O", 0.0772, 0.2915, 0.7245], ["B", 0.9812, 0.2399, 0.7459], ["Ti", 0.5938, 0.2014, 0.4979], ["O", 0.6609, 0.5593, 0.5051], ["O", 0.6301, 0.6824, 0.9075], ["O", 0.5394, 0.9945, 0.7759], ["O", 0.3754, 0.3497, 0.9929], ["O", 0.7499, 0.2767, 0.696], ["O", 0.0928, 0.4003, 0.5241], ["O", 0.8998, 0.3147, 0.8611], ["O", 0.8902, 0.4899, 0.817], ["O", 0.0946, 0.1207, 0.9039], ["Ti", 0.6084, 0.6459, 0.6821], ["O", 0.6957, 0.9795, 0.6135], ["O", 0.014, 0.5198, 0.5983], ["B", 0.8223, 0.0123, 0.6229], ["B", 0.2901, 0.9133, 0.9344], ["O", 0.6289, 0.9837, 0.6829], ["Ti", 0.4729, 0.6553, 0.825], ["B", 0.5622, 0.5517, 0.5949], ["O", 0.2415, 0.4795, 0.801], ["O", 0.2693, 0.503, 0.7304], ["B", 0.9606, 0.2289, 0.8433], ["O", 0.7172, 0.7038, 0.4555], ["O", 0.7083, 0.7354, 0.7153], ["B", 0.2856, 0.4218, 0.8361], ["O", 0.98, 0.2341, 0.9532], ["O", 0.0273, 0.7, 0.9537], ["O", 0.5017, 0.7844, 0.9573], ["O", 0.4788, 0.8137, 0.8082], ["O", 0.5698, 0.4695, 0.563], ["O", 0.0515, 0.0516, 0.4495], ["Ti", 0.7593, 0.979, 0.9043], ["O", 0.416, 0.5893, 0.777], ["B", 0.3108, 0.5253, 0.7693], ["O", 0.0973, 0.8344, 0.593], ["B", 0.4445, 0.9993, 0.4966], ["O", 0.443, 0.1168, 0.5235], ["O", 0.1398, 0.662, 0.8936], ["O", 0.8684, 0.3697, 0.4281], ["O", 0.7069, 0.2041, 0.4559], ["O", 0.389, 0.8818, 0.4154], ["O", 0.1853, 0.8235, 0.5279], ["O", 0.3495, 0.3127, 0.8284], ["B", 0.9524, 0.9875, 0.7352], ["O", 0.5153, 0.1719, 0.9602], ["O", 0.4957, 0.0617, 0.4588], ["B", 0.887, 0.4433, 0.777], ["O", 0.6643, 0.2859, 0.6145], ["O", 0.3282, 0.9469, 0.4925], ["O", 0.4534, 0.7128, 0.6917], ["B", 0.9495, 0.5883, 0.571], ["O", 0.8077, 0.8358, 0.8785], ["O", 0.6331, 0.4114, 0.9161], ["N", 0.2543, 0.8242, 0.7134], ["O", 0.9365, 0.1191, 0.7367], ["O", 0.3771, 0.3774, 0.4287], ["O", 0.8767, 0.7249, 0.7584], ["B", 0.596, 0.4649, 0.5226], ["B", 0.1881, 0.1148, 0.5743], ["O", 0.6572, 0.7917, 0.5529], ["O", 0.488, 0.1779, 0.5917], ["B", 0.4337, 0.2862, 0.7989], ["O", 0.3445, 0.9789, 0.9681], ["N", 0.682, 0.9752, 0.9572], ["O", 0.7704, 0.4595, 0.7573], ["B", 0.5486, 0.8259, 0.5351], ["B", 0.1897, 0.7955, 0.5682], ["N", 0.1973, 0.835, 0.9389], ["N", 0.8321, 0.9307, 0.729], ["O", 0.2415, 0.7634, 0.4624], ["B", 0.3162, 0.9827, 0.8615], ["Ti", 0.1128, 0.4544, 0.7184], ["B", 0.6071, 0.2204, 0.5852], ["B", 0.747, 0.4611, 0.9182], ["Ti", 0.7522, 0.0827, 0.7057], ["O", 0.1454, 0.1144, 0.9914], ["O", 0.0279, 0.5099, 0.4642], ["O", 0.879, 0.8773, 0.4303], ["O", 0.5452, 0.9261, 0.5112], ["O", 0.9819, 0.5272, 0.7514], ["B", 0.6508, 0.9186, 0.6489], ["N", 0.2525, 0.4756, 0.8742], ["O", 0.8414, 0.0827, 0.6559], ["B", 0.591, 0.6971, 0.9458], ["B", 0.5974, 0.4121, 0.8277], ["O", 0.0785, 0.4892, 0.6661], ["O", 0.4619, 0.6257, 0.5985], ["O", 0.2348, 0.484, 0.949], ["B", 0.1044, 0.1512, 0.4676], ["Ti", 0.6587, 0.3608, 0.7382], ["O", 0.1784, 0.2341, 0.56], ["O", 0.9193, 0.3111, 0.7731], ["B", 0.6432, 0.6091, 0.4674], ["O", 0.6056, 0.0337, 0.8888], ["O", 0.0794, 0.7064, 0.7319], ["B", 0.1316, 0.825, 0.7263], ["N", 0.5236, 0.4873, 0.8534], ["B", 0.4115, 0.1221, 0.5649], ["O", 0.3298, 0.6782, 0.8555], ["B", 0.3531, 0.7671, 0.7036], ["Ti", 0.7503, 0.6808, 0.8678], ["B", 0.2594, 0.8431, 0.4949], ["O", 0.8693, 0.4558, 0.6483], ["O", 0.2756, 0.719, 0.5851], ["O", 0.8801, 0.0894, 0.9107], ["O", 0.3046, 0.0676, 0.5781], ["O", 0.4284, 0.4491, 0.9207], ["B", 0.0306, 0.9408, 0.5925], ["O", 0.6279, 0.1678, 0.7445], ["Ti", 0.5249, 0.0199, 0.9372], ["B", 0.5284, 0.451, 0.8952], ["N", 0.8992, 0.9346, 0.599], ["B", 0.976, 0.6578, 0.7486], ["O", 0.4299, 0.1825, 0.7765], ["O", 0.5488, 0.5673, 0.4437], ["O", 0.0841, 0.053, 0.5845], ["O", 0.8797, 0.8679, 0.9855], ["B", 0.3052, 0.462, 0.9146], ["N", 0.0283, 0.135, 0.8321], ["O", 0.6595, 0.6754, 0.8257], ["O", 0.5375, 0.363, 0.791], ["O", 0.442, 0.7579, 0.5404], ["B", 0.1072, 0.2776, 0.529], ["O", 0.0642, 0.9323, 0.7332], ["O", 0.6565, 0.7931, 0.6415], ["N", 0.6249, 0.6308, 0.9822], ["O", 0.5605, 0.3636, 0.5001], ["B", 0.2359, 0.6132, 0.8731], ["O", 0.8066, 0.5066, 0.8831], ["O", 0.3977, 0.0026, 0.831], ["B", 0.9861, 0.1484, 0.9222], ["B", 0.1045, 0.0839, 0.8628], ["O", 0.7114, 0.3693, 0.832], ["O", 0.6442, 0.5523, 0.6262], ["B", 0.3937, 0.6993, 0.574], ["O", 0.1958, 0.0002, 0.8542], ["O", 0.8654, 0.6741, 0.5841], ["B", 0.1248, 0.7365, 0.9279], ["Ti", 0.7691, 0.8047, 0.5928], ["O", 0.8025, 0.4774, 0.955], ["O", 0.3633, 0.9541, 0.9003], ["B", 0.0288, 0.4932, 0.506], ["B", 0.9853, 0.4885, 0.6379], ["O", 0.0534, 0.194, 0.5026], ["B", 0.8031, 0.8003, 0.7339], ["O", 0.2074, 0.2086, 0.4522]]}, "structure_after_r2scan": {"lattice_angstrom": [[10.88, 0.0, 0.0], [0.0, 10.88, 0.0], [0.0, 0.0, 32.754]], "sites_fractional": [["Si", 0.9767, 0.98, 0.4137], ["Si", 0.271, 0.2778, 0.4128], ["Si", 0.9694, 0.4777, 0.4177], ["Si", 0.276, 0.7855, 0.4144], ["Si", 0.4778, 0.0016, 0.4118], ["Si", 0.763, 0.2697, 0.4155], ["Si", 0.4739, 0.4822, 0.4107], ["Si", 0.7742, 0.7752, 0.4164], ["Si", 0.1198, 0.3814, 0.3756], ["Si", 0.371, 0.1357, 0.3704], ["Si", 0.1226, 0.8767, 0.3739], ["Si", 0.3662, 0.628, 0.3738], ["Si", 0.6226, 0.3753, 0.3732], ["Si", 0.871, 0.1263, 0.3746], ["Si", 0.6295, 0.8845, 0.3767], ["Si", 0.8745, 0.6275, 0.3756], ["Si", 0.0009, 0.2496, 0.3332], ["Si", 0.2473, 0.0016, 0.3316], ["Si", 0.0014, 0.7476, 0.3325], ["Si", 0.2452, 0.5018, 0.3321], ["Si", 0.503, 0.2516, 0.3304], ["Si", 0.7498, 0.0021, 0.332], ["Si", 0.5027, 0.7525, 0.3341], ["Si", 0.7498, 0.5026, 0.3327], ["Si", 0.125, 0.125, 0.2906], ["Si", 0.375, 0.375, 0.2906], ["Si", 0.125, 0.625, 0.2906], ["Si", 0.375, 0.875, 0.2906], ["Si", 0.625, 0.125, 0.2906], ["Si", 0.875, 0.375, 0.2906], ["Si", 0.625, 0.625, 0.2906], ["Si", 0.875, 0.875, 0.2906], ["Si", 0.0, 0.0, 0.2491], ["Si", 0.25, 0.25, 0.2491], ["Si", 0.0, 0.5, 0.2491], ["Si", 0.25, 0.75, 0.2491], ["Si", 0.5, 0.0, 0.2491], ["Si", 0.75, 0.25, 0.2491], ["Si", 0.5, 0.5, 0.2491], ["Si", 0.75, 0.75, 0.2491], ["Si", 0.125, 0.375, 0.2076], ["Si", 0.375, 0.125, 0.2076], ["Si", 0.125, 0.875, 0.2076], ["Si", 0.375, 0.625, 0.2076], ["Si", 0.625, 0.375, 0.2076], ["Si", 0.875, 0.125, 0.2076], ["Si", 0.625, 0.875, 0.2076], ["Si", 0.875, 0.625, 0.2076], ["Si", 0.0, 0.25, 0.1661], ["Si", 0.25, 0.0, 0.1661], ["Si", 0.0, 0.75, 0.1661], ["Si", 0.25, 0.5, 0.1661], ["Si", 0.5, 0.25, 0.1661], ["Si", 0.75, 0.0, 0.1661], ["Si", 0.5, 0.75, 0.1661], ["Si", 0.75, 0.5, 0.1661], ["Si", 0.125, 0.125, 0.1246], ["Si", 0.375, 0.375, 0.1246], ["Si", 0.125, 0.625, 0.1246], ["Si", 0.375, 0.875, 0.1246], ["Si", 0.625, 0.125, 0.1246], ["Si", 0.875, 0.375, 0.1246], ["Si", 0.625, 0.625, 0.1246], ["Si", 0.875, 0.875, 0.1246], ["Si", 0.0024, 0.9956, 0.0823], ["Si", 0.2464, 0.2545, 0.0842], ["Si", 0.0005, 0.4985, 0.0811], ["Si", 0.2506, 0.7457, 0.0824], ["Si", 0.5038, 0.9982, 0.0858], ["Si", 0.753, 0.2486, 0.0807], ["Si", 0.5026, 0.4972, 0.0814], ["Si", 0.7562, 0.7437, 0.0844], ["Si", 0.1221, 0.3718, 0.038], ["Si", 0.3809, 0.1279, 0.0487], ["Si", 0.1303, 0.8693, 0.0401], ["Si", 0.3685, 0.6174, 0.0395], ["Si", 0.6326, 0.376, 0.0375], ["Si", 0.8755, 0.1174, 0.0389], ["Si", 0.6295, 0.8728, 0.0467], ["Si", 0.8787, 0.6256, 0.0391], ["Si", 0.0317, 0.2105, 0.9991], ["Si", 0.2501, 0.0178, 0.0076], ["Si", 0.9867, 0.7685, 0.9975], ["Si", 0.275, 0.4635, 0.9969], ["Si", 0.4829, 0.2574, 0.0036], ["Si", 0.7685, 0.9627, 0.001], ["Si", 0.5176, 0.736, 0.0081], ["Si", 0.7323, 0.5297, 0.9967], ["N", 0.5899, 0.4798, 0.6957], ["Ti", 0.693, 0.4004, 0.6526], ["O", 0.95, 0.5964, 0.5267], ["O", 0.6452, 0.1992, 0.5466], ["B", 0.4581, 0.9158, 0.7966], ["B", 0.8221, 0.4377, 0.8458], ["B", 0.5234, 0.1118, 0.767], ["O", 0.0494, 0.2939, 0.7207], ["B", 0.957, 0.2446, 0.7444], ["Ti", 0.5788, 0.2102, 0.4959], ["O", 0.6497, 0.563, 0.5065], ["O", 0.625, 0.6894, 0.9091], ["O", 0.5287, 0.9884, 0.7709], ["O", 0.3758, 0.3544, 0.9918], ["O", 0.7266, 0.2853, 0.6944], ["O", 0.0712, 0.4173, 0.5228], ["O", 0.9057, 0.3419, 0.8612], ["O", 0.8765, 0.5048, 0.8134], ["O", 0.1066, 0.1254, 0.903], ["Ti", 0.5855, 0.6525, 0.6806], ["O", 0.671, 0.9891, 0.6121], ["O", 0.9857, 0.5259, 0.5948], ["B", 0.7971, 0.0263, 0.6206], ["B", 0.2899, 0.9294, 0.934], ["O", 0.6082, 0.9884, 0.6817], ["Ti", 0.4541, 0.6592, 0.8169], ["B", 0.5355, 0.5637, 0.5941], ["O", 0.2268, 0.4662, 0.801], ["O", 0.2414, 0.4935, 0.7296], ["B", 0.9774, 0.2638, 0.8441], ["O", 0.7167, 0.7033, 0.4565], ["O", 0.6871, 0.7401, 0.7136], ["B", 0.2797, 0.4242, 0.8374], ["O", 0.9841, 0.2323, 0.9525], ["O", 0.0325, 0.7097, 0.9546], ["O", 0.4985, 0.7918, 0.9593], ["O", 0.4352, 0.8, 0.7852], ["O", 0.5408, 0.4819, 0.5623], ["O", 0.0485, 0.0502, 0.4509], ["Ti", 0.758, 0.9929, 0.9034], ["O", 0.4024, 0.5641, 0.7731], ["B", 0.2915, 0.5091, 0.7681], ["O", 0.0722, 0.8526, 0.5896], ["B", 0.4266, 0.0129, 0.4948], ["O", 0.4231, 0.1297, 0.5215], ["O", 0.1427, 0.6763, 0.894], ["O", 0.8646, 0.374, 0.4294], ["O", 0.6998, 0.2134, 0.4571], ["O", 0.3904, 0.8817, 0.4178], ["O", 0.1673, 0.8404, 0.5259], ["O", 0.3518, 0.3191, 0.8331], ["B", 0.931, 0.992, 0.7338], ["O", 0.52, 0.1791, 0.9625], ["O", 0.4841, 0.0733, 0.4576], ["B", 0.8676, 0.451, 0.7747], ["O", 0.644, 0.2939, 0.6125], ["O", 0.3104, 0.9612, 0.4904], ["O", 0.4315, 0.7177, 0.6909], ["B", 0.9281, 0.6014, 0.5679], ["O", 0.7934, 0.8464, 0.877], ["O", 0.6305, 0.4262, 0.9139], ["N", 0.2342, 0.8343, 0.7117], ["O", 0.9117, 0.1229, 0.7375], ["O", 0.3765, 0.3773, 0.4294], ["O", 0.8568, 0.7292, 0.7558], ["B", 0.5769, 0.4726, 0.5227], ["B", 0.1658, 0.1294, 0.5699], ["O", 0.6354, 0.8016, 0.5514], ["O", 0.466, 0.1901, 0.5896], ["B", 0.4336, 0.2855, 0.804], ["O", 0.3476, 0.9863, 0.9692], ["N", 0.686, 0.9799, 0.9565], ["O", 0.7493, 0.4665, 0.7562], ["B", 0.5274, 0.8381, 0.5339], ["B", 0.1675, 0.8134, 0.566], ["N", 0.1933, 0.855, 0.9382], ["N", 0.8125, 0.9347, 0.7268], ["O", 0.2347, 0.7692, 0.4625], ["B", 0.3334, 0.9917, 0.8601], ["Ti", 0.0875, 0.4547, 0.7139], ["B", 0.5863, 0.2282, 0.5829], ["B", 0.7427, 0.4798, 0.9161], ["Ti", 0.7295, 0.0865, 0.7046], ["O", 0.1462, 0.1154, 0.9921], ["O", 0.0171, 0.5279, 0.4621], ["O", 0.8786, 0.8765, 0.4318], ["O", 0.5258, 0.9392, 0.5108], ["O", 0.962, 0.533, 0.7469], ["B", 0.6301, 0.9254, 0.6472], ["N", 0.2496, 0.487, 0.8741], ["O", 0.8155, 0.0932, 0.6546], ["B", 0.5882, 0.7052, 0.9476], ["B", 0.5964, 0.4216, 0.8278], ["O", 0.058, 0.4941, 0.6616], ["O", 0.4379, 0.6414, 0.5981], ["O", 0.2348, 0.4932, 0.9495], ["B", 0.0979, 0.1566, 0.4655], ["Ti", 0.6384, 0.3673, 0.7368], ["O", 0.1595, 0.2473, 0.5548], ["O", 0.8989, 0.3191, 0.7713], ["B", 0.6393, 0.6108, 0.4679], ["O", 0.6056, 0.0513, 0.8903], ["O", 0.0587, 0.7142, 0.7281], ["B", 0.1113, 0.8327, 0.724], ["N", 0.525, 0.5051, 0.851], ["B", 0.3893, 0.1353, 0.5624], ["O", 0.3194, 0.6871, 0.8496], ["B", 0.332, 0.7738, 0.7027], ["Ti", 0.7256, 0.6991, 0.8652], ["B", 0.2443, 0.8555, 0.4932], ["O", 0.8457, 0.4676, 0.6473], ["O", 0.2528, 0.7392, 0.5847], ["O", 0.8905, 0.0922, 0.9071], ["O", 0.2814, 0.082, 0.5756], ["O", 0.4285, 0.4735, 0.9195], ["B", 0.0058, 0.9589, 0.5884], ["O", 0.6112, 0.1707, 0.7439], ["Ti", 0.5262, 0.0296, 0.9388], ["B", 0.5274, 0.4714, 0.8932], ["N", 0.8749, 0.9524, 0.5961], ["B", 0.9561, 0.664, 0.7447], ["O", 0.4278, 0.1748, 0.7853], ["O", 0.5465, 0.5685, 0.4438], ["O", 0.0595, 0.0708, 0.5802], ["O", 0.8814, 0.8723, 0.9868], ["B", 0.3042, 0.4776, 0.9146], ["N", 0.0554, 0.1795, 0.8326], ["O", 0.6237, 0.7177, 0.8252], ["O", 0.5356, 0.3596, 0.7931], ["O", 0.4195, 0.7738, 0.5402], ["B", 0.0889, 0.2946, 0.5241], ["O", 0.044, 0.9395, 0.7324], ["O", 0.6399, 0.8008, 0.6396], ["N", 0.6244, 0.6398, 0.9839], ["O", 0.5417, 0.371, 0.5006], ["B", 0.2314, 0.6236, 0.8714], ["O", 0.7987, 0.5285, 0.8805], ["O", 0.4222, 0.959, 0.8337], ["B", 0.9953, 0.15, 0.9205], ["B", 0.129, 0.1157, 0.8609], ["O", 0.7093, 0.3772, 0.8337], ["O", 0.6172, 0.5604, 0.6257], ["B", 0.3705, 0.7161, 0.5737], ["O", 0.2286, 0.046, 0.848], ["O", 0.847, 0.6882, 0.5824], ["B", 0.1266, 0.7516, 0.9282], ["Ti", 0.7493, 0.8173, 0.5904], ["O", 0.799, 0.492, 0.953], ["O", 0.3647, 0.9738, 0.9014], ["B", 0.0122, 0.5114, 0.5034], ["B", 0.9613, 0.496, 0.6346], ["O", 0.0374, 0.2152, 0.4962], ["B", 0.7825, 0.8049, 0.7315], ["O", 0.2061, 0.2068, 0.4514]]}, "definitions": "The barrier for holes is the channel's valence edge less the insulator's, and that for electrons is the insulator's conduction edge less the channel's. By our own rule, the glass's valence edge passes over one filled level for every 20 anions, which in oxides usually puts it 0.2 to 0.7 eV under the highest, and with nitrogen can put it further. Its conduction edge passes over up to as many empty levels that are spread over fewer than ten atoms.", "run_times": ["r²SCAN and HSE06 on the channel's crystal in our DFT code (8 atoms): 26 s on 16 vCPUs (Intel Xeon).", "melt, quench and vibrations of the glass with PET-MAD, 6 runs (126 atoms): 2,942 to 3,735 s each on 4 vCPUs (AMD EPYC).", "r²SCAN relaxation of the glass in our DFT code, 6 runs (126 atoms): 288 to 784 s each on 16 vCPUs (AMD EPYC, Intel Xeon).", "levels of the glass in our DFT code, once with HSE06 and twice with dielectric-dependent PBE0, 6 runs (126 atoms): 261 to 479 s each on 16 vCPUs (AMD EPYC, Intel Xeon).", "melt and quench of the insulator on the channel with PET-MAD, 10 runs (242 atoms): 743 to 1,336 s each on 16 vCPUs (AMD EPYC, Intel Xeon).", "r²SCAN relaxation of the stack in our DFT code, 10 runs (242 atoms): 150 to 382 s each on 16 vCPUs (AMD EPYC, Intel Xeon)."]}